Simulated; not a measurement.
{"formula": "Zr3Fe7Co2", "space_group": "R-3m", "property": "electric field gradients and quadrupole couplings", "method": {"name": "r²SCAN", "program": "dft", "known_error": "In our tests on 74 crystals, none a known magnet or with a U, 83 quadrupole couplings lay typically 10% from the measured ones, but small ones can be far off, and in four salts with nearly degenerate d orbitals Fe's Mössbauer splittings were mostly 1.6 to 3 times too large."}, "notes": ["The gradients are for atoms at rest. Vzz is the tensor's principal value of largest size. A coupling is the size of eQVzz/h, for the isotope's tabulated quadrupole moment Q (Stone, IAEA, INDC(NDS)-0833, 2021). A site's number counts its element's sites in the structure's order.", "The gradients are those of the magnetic state, whose order, uneven filling of the orbitals or slight distortion can give a site a gradient or an asymmetry that the structure's symmetry forbids. Where it makes a site's atoms differ, the largest is given. An NQR line leaves out the hyperfine field of that order, which would split it.", "The remaining notes are on the crystal's structure and ground state.", "r²SCAN puts the magnetic metals Cr, Fe and Co too low in energy beside many of their compounds, so one that has been made can seem unstable, most of all where that element is among its competing phases.", "r²SCAN can give a metal moments that are too large, or that the real one lacks, and can choose the wrong order."], "values": {"sites": {"Zr1": {"Vzz_1e21_V_per_m2": 7.22, "asymmetry": 0.0, "isotope": "91Zr", "quadrupole_coupling_size_MHz": 30.7, "highest_NQR_line_MHz": 9.21}, "Zr2": {"Vzz_1e21_V_per_m2": 1.19, "asymmetry": 0.0, "isotope": "91Zr", "quadrupole_coupling_size_MHz": 5.05, "highest_NQR_line_MHz": 1.51}, "Fe1": {"Vzz_1e21_V_per_m2": -5.82, "asymmetry": 0.0}, "Fe2": {"Vzz_1e21_V_per_m2": -5.67, "asymmetry": 0.65}, "Co": {"Vzz_1e21_V_per_m2": -7.5, "asymmetry": 0.0, "Vzz_axis": "along c", "isotope": "59Co", "quadrupole_coupling_size_MHz": 76.2, "highest_NQR_line_MHz": 16.3}}}, "structure": {"cell": {"a": 4.941, "c": 24.063}, "sites": [["Zr", "3a", 0, 0, 0], ["Zr", "6c", 0, 0, 0.1419], ["Fe", "3b", 0, 0, 0.5], ["Fe", "18h", 0.1658, 0.8342, 0.2506], ["Co", "6c", 0, 0, 0.3329]], "relaxed_in": "r²SCAN", "starting_structure": "a calculated one from the Alexandria database"}, "ground_state": {"method": "r²SCAN", "program": "dft", "energy_above_hull_meV_per_atom": 63, "magnetic_order": "ferrimagnetic"}, "notes_on_the_results": {"notes": ["By Löwdin's projections, Co's d orbitals hold 7.78 electrons, and dxy + dx²−y² − (dxz + dyz)/2 − dz² is −0.09, with z along the axis of Vzz. These counts move charge from anions to cations, so they compare only between sites with like neighbours, and to about 0.03 electron. A positive imbalance makes Vzz more positive, but uneven p orbitals, which aren't counted, often outweigh it.", "At Zr1, Zr2, Fe1 and Fe2, a coarser mesh of k-points may change the gradient by up to a quarter, or by 0.04 × 10²¹ V/m² where it is small."]}, "run_times": {"this_property": ["r²SCAN single point with electric field gradients, 2 runs (12 atoms, spin-polarised): 27 s (500 k-points) and 53 s (1,323 k-points) on 16 vCPUs (AMD EPYC).", "r²SCAN single point (12 atoms, 500 k-points, spin-polarised): 34 s on 16 vCPUs (AMD EPYC).", "Together these used 30 vCPU-minutes."]}}